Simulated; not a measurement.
{"material": "amorphous SiO₂/largely crystalline HfO₂ with an oxide layer of 50% Bi and 50% Zr", "family": "dipole layers between amorphous silica and largely crystalline hafnia", "design": {"dopant": "Bi", "codopant": "Zr", "share": 50}, "added_cations_1e14_per_cm2": {"Bi": 3.63, "Zr": 3.63}, "method": "Learned potentials made this structure. NEP89 quenched the two films, and PET-MAD relaxed them, and then, with every mass set to 25 u, melted the middle of the stack at 5000 K, held it at 3200 K for 4.5 ps, cooled it to 1400 K in 9 ps and then to 100 K, and relaxed it. r²SCAN at 500 eV (PAW, Γ point, dipole correction) then relaxed it for up to 12 steps, towards 0.12 eV/Å. Atoms tagged 0 stayed where the potentials put them, and those tagged 2 moved as one body. The undoped stacks' and crystalline oxides' values were calculated beforehand in the DFT code, with the same PAW files. A threshold shift is the vacuum step of a blank, which is the same stack with a layer of HfO₂, less this stack's.", "check_against_measurements": "This method missed its check: for six elements, differences between mean shifts were 0.32 V off, where 0.25 was allowed and predicting no change gives 0.44. That supports a large change's direction, and not its size. The other quantities are unchecked. No measured shift was compared for Bi. No measured shift was compared for Zr.", "limits": "There is no silicon channel, gate metal or fixed charge, and the layer was put at the interface by hand. The potentials have no explicit long-range electrostatics. PET-MAD's energies favour large dipoles more than r²SCAN's do, so it probably exaggerates differences between layers. The slab's free faces can set its gap. The melt's height is fixed by an assumed volume for each oxide, which the added thickness mostly repeats.", "note": "This is one small glass. Its step scatters from glass to glass by 0.6 to 1.2 V, depending on the layer, so only the mean of many is a prediction. A state's shares are as the DFT code divides it among the atoms, and another division would give other shares.", "zero_of_the_shifts": "The blank only adds HfO₂ to HfO₂, which should shift nothing, yet its vacuum step lies 0.26 ± 0.05 V from that of the stack with no layer, for an unknown cause. So the zero of these shifts is unsure by about that much, and those from the blank were mostly more negative than the measured ones.", "threshold_shift_of_all_cells_V": {"mean": -0.333, "standard_error": 0.068, "cells": 127, "mean_from_the_stack_with_no_layer": -0.069}, "r2SCAN": {"vacuum_step_hafnia_less_silica_eV": -1.314, "slab_gap_eV": 3.726, "highest_filled_state_shares": {"O": 0.95, "Si": 0.0, "Hf": 0.01, "Bi": 0.01, "Zr": 0.02}, "lowest_empty_state_shares": {"O": 0.43, "Si": 0.0, "Hf": 0.15, "Bi": 0.38, "Zr": 0.03}, "threshold_shift_V": -0.147, "largest_force_left_eV_per_angstrom": 0.103, "dopants": {"Bi": {"effective_coordination_number": 3.54, "oxygen_bond_angstrom": 2.152, "share_of_its_oxygens_on_Si": 0.08, "share_of_its_oxygens_on_Hf": 0.46}, "Zr": {"effective_coordination_number": 4.82, "oxygen_bond_angstrom": 2.055, "share_of_its_oxygens_on_Si": 0.33, "share_of_its_oxygens_on_Hf": 0.27}}, "Si_O_Si_bridges": 45, "oxygens_on_one_Si": 6, "O_O_bonds": 0}, "structure_from_the_learned_potentials": {"cell_angstrom": [10.5, 10.5, 30.0], "elements": "O Si O O O O O O O O O O O Si Si Si O O Si Si O O O O Si Si O Si Si O Si O Si O O O O Si O Si Si O O O Si O O O O O Si O O O O O O O Si O Si O Si O O Si Si Si Si O O O Hf O O Hf Hf O O O O O O O O O O O O Hf O O O Hf O Hf O O O O O O Hf O Hf O O Hf Hf Hf O O Hf O O O Hf Hf O O O O Hf O Hf Hf O Hf O Hf O Hf O O Hf Hf O O O Hf O O O Hf O O O Bi Zr Bi O O O O O O Zr O O O Zr Bi Bi O Zr O", "tags": "0110011100010000110011011111000110010011100000101001011000011110001100111112112222211121222111121121222111221121222211221121212211222112221112121111111111111111111111", "positions_angstrom": [[9.02, 7.674, 6.369], [8.337, 8.045, 12.554], [3.278, 6.853, 10.95], [6.569, 7.898, 8.978], [5.704, 0.952, 8.02], [3.407, 8.845, 12.682], [7.2, 6.921, 12.86], [2.648, 1.905, 9.744], [7.184, 9.766, 6.431], [5.627, 4.313, 5.802], [6.888, 3.154, 7.687], [0.856, 2.763, 11.381], [9.786, 10.264, 6.328], [10.114, 6.482, 6.707], [3.222, 9.884, 6.649], [6.782, 3.162, 6.059], [9.81, 7.432, 12.922], [8.62, 3.373, 14.913], [4.653, 4.762, 7.068], [9.652, 3.538, 6.343], [5.781, 6.098, 10.74], [1.905, 6.76, 13.211], [3.261, 10.345, 8.201], [5.77, 2.338, 10.081], [6.01, 5.952, 12.337], [2.106, 6.211, 10.048], [2.122, 10.061, 10.666], [0.477, 6.424, 12.466], [9.175, 4.836, 8.965], [6.327, 1.685, 5.568], [5.993, 0.391, 6.496], [6.975, 10.365, 10.075], [3.252, 10.247, 11.869], [0.166, 2.249, 6.202], [3.303, 5.57, 6.644], [0.74, 6.56, 10.86], [5.41, 5.811, 8.034], [2.508, 6.942, 7.061], [4.61, 0.113, 11.09], [3.225, 2.414, 13.494], [7.64, 8.969, 9.635], [2.224, 7.022, 8.653], [3.272, 8.268, 6.568], [9.987, 6.098, 8.299], [8.67, 9.215, 6.859], [1.891, 0.118, 6.027], [8.331, 8.33, 10.953], [4.352, 3.371, 7.905], [9.018, 2.755, 12.502], [10.084, 5.055, 5.896], [0.534, 0.724, 6.731], [9.613, 4.357, 10.407], [1.067, 7.062, 6.349], [2.911, 0.86, 13.006], [6.392, 4.457, 12.752], [8.748, 9.251, 8.481], [8.274, 3.358, 5.487], [9.363, 3.619, 7.926], [5.638, 2.512, 8.493], [3.265, 3.251, 12.069], [6.01, 0.892, 10.863], [4.634, 6.499, 13.12], [10.084, 3.676, 11.769], [4.597, 10.316, 5.928], [0.81, 0.624, 8.36], [6.348, 6.304, 9.234], [2.305, 3.13, 10.747], [3.306, 7.236, 12.51], [2.168, 0.381, 9.25], [7.698, 5.417, 9.229], [8.019, 9.335, 13.447], [2.284, 4.58, 9.966], [0.098, 7.628, 19.043], [9.079, 3.762, 18.79], [7.218, 8.822, 20.896], [1.985, 0.743, 24.08], [2.006, 10.356, 20.428], [9.746, 0.664, 14.877], [3.734, 7.141, 24.512], [3.734, 9.948, 24.453], [7.233, 9.95, 24.46], [7.236, 1.892, 24.511], [3.734, 4.699, 24.458], [1.933, 6.625, 18.953], [7.274, 3.606, 20.81], [0.218, 4.491, 16.072], [8.974, 4.746, 22.504], [0.165, 6.14, 20.605], [8.983, 7.467, 22.696], [8.984, 0.745, 24.083], [5.483, 9.994, 22.499], [7.364, 2.667, 17.189], [5.531, 6.426, 18.452], [5.496, 10.268, 20.387], [0.259, 3.61, 20.772], [1.985, 5.993, 24.085], [3.571, 7.951, 17.0], [1.971, 2.833, 14.516], [8.973, 9.994, 22.498], [8.996, 1.205, 18.883], [7.232, 4.701, 24.466], [5.483, 4.745, 22.503], [5.486, 0.744, 24.084], [6.098, 4.505, 15.826], [7.213, 7.661, 19.258], [3.807, 0.892, 20.66], [3.734, 1.889, 24.51], [0.235, 3.33, 22.984], [0.22, 2.306, 19.078], [1.95, 5.109, 20.367], [1.982, 4.741, 22.502], [3.671, 2.517, 17.05], [3.736, 8.579, 22.982], [1.985, 2.215, 22.693], [5.484, 7.466, 22.699], [1.982, 9.99, 22.497], [3.737, 7.682, 19.086], [8.994, 5.025, 20.383], [0.232, 9.949, 24.45], [0.235, 7.141, 24.51], [3.702, 8.853, 20.809], [0.254, 8.862, 20.733], [0.235, 8.578, 22.98], [0.52, 2.18, 16.947], [7.234, 3.335, 22.987], [8.998, 10.278, 20.387], [7.236, 7.143, 24.513], [3.735, 3.33, 22.984], [0.23, 0.892, 20.635], [5.47, 4.979, 20.342], [0.236, 1.89, 24.509], [8.983, 5.996, 24.088], [5.487, 2.217, 22.698], [7.162, 6.132, 20.581], [7.252, 2.322, 19.18], [5.485, 5.994, 24.088], [8.984, 2.218, 22.696], [0.233, 4.7, 24.456], [5.553, 8.886, 18.92], [3.8, 2.344, 19.164], [3.696, 3.627, 20.799], [1.984, 7.464, 22.695], [1.958, 3.879, 18.707], [7.234, 8.584, 22.984], [6.631, 1.315, 12.257], [3.822, 6.138, 20.478], [2.027, 1.326, 18.983], [5.039, 6.421, 16.155], [10.434, 2.485, 15.044], [8.015, 10.195, 15.348], [8.903, 6.435, 18.771], [8.818, 8.932, 18.885], [5.512, 1.181, 18.766], [7.226, 0.837, 20.643], [0.36, 8.063, 17.069], [4.607, 2.628, 14.293], [5.532, 2.666, 16.217], [6.719, 1.35, 14.987], [2.129, 9.19, 18.771], [5.484, 3.676, 18.85], [2.073, 3.904, 16.633], [1.943, 9.242, 16.642], [8.489, 4.557, 16.692], [3.361, 5.284, 16.205], [7.183, 2.776, 13.422], [0.056, 4.881, 12.782]]}, "structure_after_r2SCAN": {"cell_angstrom": [10.5, 10.5, 30.0], "elements": "O Si O O O O O O O O O O O Si Si Si O O Si Si O O O O Si Si O Si Si O Si O Si O O O O Si O Si Si O O O Si O O O O O Si O O O O O O O Si O Si O Si O O Si Si Si Si O O O Hf O O Hf Hf O O O O O O O O O O O O Hf O O O Hf O Hf O O O O O O Hf O Hf O O Hf Hf Hf O O Hf O O O Hf Hf O O O O Hf O Hf Hf O Hf O Hf O Hf O O Hf Hf O O O Hf O O O Hf O O O Bi Zr Bi O O O O O O Zr O O O Zr Bi Bi O Zr O", "tags": "0110011100010000110011011111000110010011100000101001011000011110001100111112112222211121222111121121222111221121222211221121212211222112221112121111111111111111111111", "positions_angstrom": [[9.02, 7.674, 6.369], [8.344, 7.987, 12.548], [3.288, 6.838, 10.938], [6.569, 7.898, 8.978], [5.704, 0.952, 8.02], [3.45, 8.824, 12.66], [7.234, 6.827, 12.826], [2.669, 1.899, 9.714], [7.184, 9.766, 6.431], [5.627, 4.313, 5.802], [6.888, 3.154, 7.687], [0.899, 2.755, 11.363], [9.786, 10.264, 6.328], [10.114, 6.482, 6.707], [3.222, 9.884, 6.649], [6.782, 3.162, 6.059], [9.819, 7.386, 12.929], [8.687, 3.322, 14.778], [4.653, 4.762, 7.068], [9.652, 3.538, 6.343], [5.754, 6.094, 10.717], [1.927, 6.753, 13.202], [3.261, 10.345, 8.201], [5.788, 2.325, 10.077], [6.02, 5.898, 12.294], [2.111, 6.206, 10.039], [2.126, 10.049, 10.656], [0.499, 6.394, 12.463], [9.175, 4.836, 8.965], [6.327, 1.685, 5.568], [5.993, 0.391, 6.496], [6.988, 10.347, 10.049], [3.275, 10.218, 11.834], [0.166, 2.249, 6.202], [3.303, 5.57, 6.644], [0.755, 6.558, 10.862], [5.41, 5.811, 8.034], [2.508, 6.942, 7.061], [4.622, 0.097, 11.048], [3.304, 2.394, 13.406], [7.651, 8.951, 9.635], [2.224, 7.022, 8.653], [3.272, 8.268, 6.568], [9.987, 6.098, 8.299], [8.67, 9.215, 6.859], [1.891, 0.118, 6.027], [8.335, 8.305, 10.954], [4.352, 3.371, 7.905], [9.038, 2.712, 12.416], [10.084, 5.055, 5.896], [0.534, 0.724, 6.731], [9.65, 4.37, 10.391], [1.067, 7.062, 6.349], [2.94, 0.844, 12.954], [6.381, 4.39, 12.639], [8.748, 9.251, 8.481], [8.274, 3.358, 5.487], [9.363, 3.619, 7.926], [5.638, 2.512, 8.493], [3.332, 3.243, 11.995], [6.028, 0.868, 10.836], [4.653, 6.456, 13.098], [10.112, 3.653, 11.731], [4.597, 10.316, 5.928], [0.81, 0.624, 8.36], [6.348, 6.304, 9.234], [2.336, 3.131, 10.706], [3.329, 7.214, 12.493], [2.168, 0.381, 9.25], [7.698, 5.417, 9.229], [7.988, 9.232, 13.483], [2.29, 4.579, 9.93], [0.201, 7.616, 18.784], [9.18, 3.767, 18.564], [7.316, 8.82, 20.636], [2.074, 0.745, 23.828], [2.086, 10.332, 20.179], [9.808, 0.62, 14.751], [3.823, 7.144, 24.26], [3.823, 9.951, 24.201], [7.322, 9.953, 24.208], [7.325, 1.894, 24.259], [3.824, 4.702, 24.206], [2.027, 6.593, 18.686], [7.366, 3.62, 20.568], [0.274, 4.458, 15.895], [9.064, 4.748, 22.252], [0.257, 6.148, 20.35], [9.073, 7.469, 22.445], [9.073, 0.747, 23.831], [5.572, 9.996, 22.247], [7.464, 2.696, 17.017], [5.616, 6.4, 18.21], [5.578, 10.259, 20.129], [0.346, 3.614, 20.545], [2.074, 5.996, 23.833], [3.687, 7.961, 16.729], [2.062, 2.853, 14.406], [9.063, 9.997, 22.247], [9.076, 1.201, 18.659], [7.322, 4.704, 24.214], [5.573, 4.748, 22.252], [5.575, 0.746, 23.832], [6.165, 4.429, 15.596], [7.306, 7.659, 19.004], [3.897, 0.884, 20.427], [3.824, 1.892, 24.258], [0.325, 3.332, 22.733], [0.308, 2.296, 18.87], [2.042, 5.111, 20.129], [2.071, 4.744, 22.25], [3.712, 2.494, 16.869], [3.826, 8.582, 22.73], [2.075, 2.217, 22.441], [5.574, 7.469, 22.447], [2.071, 9.992, 22.246], [3.816, 7.675, 18.818], [9.083, 5.04, 20.145], [0.322, 9.951, 24.198], [0.325, 7.144, 24.258], [3.787, 8.85, 20.541], [0.345, 8.857, 20.475], [0.324, 8.581, 22.729], [0.615, 2.15, 16.76], [7.324, 3.337, 22.736], [9.084, 10.265, 20.138], [7.325, 7.145, 24.261], [3.825, 3.333, 22.732], [0.311, 0.88, 20.407], [5.55, 4.987, 20.094], [0.326, 1.892, 24.258], [9.072, 5.998, 23.836], [5.576, 2.219, 22.447], [7.242, 6.14, 20.334], [7.339, 2.317, 18.978], [5.575, 5.997, 23.837], [9.074, 2.221, 22.445], [0.323, 4.702, 24.204], [5.645, 8.878, 18.659], [3.859, 2.333, 18.96], [3.78, 3.64, 20.568], [2.074, 7.466, 22.443], [2.043, 3.851, 18.507], [7.323, 8.586, 22.733], [6.673, 1.25, 12.228], [3.912, 6.149, 20.229], [2.106, 1.298, 18.765], [5.159, 6.369, 15.935], [10.501, 2.448, 14.884], [8.097, 10.172, 15.34], [8.992, 6.428, 18.523], [8.911, 8.928, 18.622], [5.593, 1.177, 18.508], [7.301, 0.828, 20.412], [0.432, 8.01, 16.794], [4.704, 2.557, 14.178], [5.599, 2.619, 16.124], [6.782, 1.279, 14.93], [2.189, 9.157, 18.508], [5.55, 3.659, 18.618], [2.149, 3.902, 16.431], [2.008, 9.2, 16.361], [8.582, 4.572, 16.498], [3.454, 5.271, 16.026], [7.191, 2.737, 13.365], [0.097, 4.844, 12.761]]}, "run_times": ["melt and quench of 2 cells with the learned potential PET-MAD, 64 runs (166 atoms): 2,964 to 5,564 s each on 4 vCPUs (AMD EPYC).", "r²SCAN relaxation, 128 runs (166 atoms): 110 to 725 s each on 16 vCPUs (AMD EPYC, Intel Xeon).", "HSE06 single point, 4 runs (166 atoms): 494 to 808 s each on 16 vCPUs (AMD EPYC, Intel Xeon)."]}